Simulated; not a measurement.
{"formula": "Pb2Hg4O(NO3)6", "space_group": "Fd-3m", "property": "elastic stiffness", "method": {"name": "r²SCAN, from the stresses under strains of about 1% with the atoms relaxed, at 0 K", "program": "dft", "known_error": "In our tests of r²SCAN on semiconductors and insulators without moments, the bulk modulus was typically 6% from the measured one (167 crystals), and the shear modulus 4%, mostly too high (57)."}, "notes": ["The constants are the independent ones, in Voigt's notation.", "The first three moduli are a polycrystal's, as Hill's means of Reuss's and Voigt's bounds, and they give the sound speeds and the Debye temperature. The hydrostatic bulk modulus is a single crystal's, in the limit of zero pressure. The minimum conductivity is Cahill's estimate of what vibrations alone would carry in the same solid fully disordered, at high temperature, and isn't the crystal's.", "An elastically stable crystal can still have unstable vibrations.", "The values leave out spin–orbit coupling.", "The remaining notes are on the crystal's structure and ground state.", "The gap in r²SCAN is typically 20 to 30% too narrow, by our tests."], "structure": {"origin_choice": 2, "cell": {"a": 15.53}, "sites": [["Pb", "16c", 0, 0, 0], ["Hg", "32e", 0.4539, 0.4539, 0.4539], ["N", "48f", 0.3622, 0.125, 0.125], ["O", "8b", 0.375, 0.375, 0.375], ["O", "48f", 0.2811, 0.125, 0.125], ["O", "96g", 0.0755, 0.0755, 0.8477]], "relaxed_in": "r²SCAN", "starting_structure": "a calculated one from the Materials Project"}, "values": {"bulk_modulus_GPa": 40.7, "shear_modulus_GPa": 8.8, "young_modulus_GPa": 24.5, "poisson_ratio": 0.4, "elastically_stable": true, "elastic_constants_GPa": {"C11": 48.6, "C12": 36.7, "C44": 11.3}, "density_g_per_cm3": 5.69, "hydrostatic_bulk_modulus_GPa": 40.7, "bulk_modulus_bounds_GPa": [40.7, 40.7], "shear_modulus_bounds_GPa": [8.3, 9.2], "universal_anisotropy_index": 0.49, "bulk_over_shear_modulus": 4.65, "young_moduli_along_x_y_z_GPa": [17.0, 17.0, 17.0], "linear_compressibilities_along_x_y_z_per_TPa": [8.2, 8.2, 8.2], "longitudinal_sound_speed_km_per_s": 3.03, "transverse_sound_speed_km_per_s": 1.24, "mean_sound_speed_km_per_s": 1.4, "debye_temperature_K": 169, "minimum_lattice_thermal_conductivity_W_per_m_K": 0.5}, "ground_state": {"method": "r²SCAN", "program": "dft", "energy_above_hull_meV_per_atom": 0, "magnetic_order": "none"}, "run_times": {"this_property": ["r²SCAN relaxation in a fixed cell for the elastic constants, 3 runs (62 atoms, 3×3×3 k-mesh): from 12 s (1 step) to 54 s (6 steps) on 16 vCPUs (AMD EPYC), summing to 1.9 min."]}}